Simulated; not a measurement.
{"reaction": "HfCp2Cl2 → HfCp2Cl + Cl", "what": "Loss of Cl from dichlorobis(cyclopentadienyl)hafnium as a radical, in the gas", "ligands": {"Cp": "cyclopentadienyl"}, "about": "Each species is calculated as one uncharged molecule in vacuum, in its lowest form found, whatever its form in a real solid, liquid or vapour. Molecules are chosen to fill series, and some have never been made.", "series": ["Loss of Cl from MCp2Cl2 as a radical, in the gas", "Loss of X from HfCp2X2 as a radical, in the gas", "Loss of Cl from HfCl2Z2 as a radical, in the gas", "Loss of Cl from HfClₙCp₄₋ₙ as a radical, in the gas"], "method": {"program": "The DFT code, in Gaussian basis sets, with all electrons and scalar relativity (X2C).", "structures": "Shapes, conformers and spins were searched with the learned potential OrbMol-v2. The lowest few of each spin were then relaxed in PBE0-D3(BJ), which also gave the harmonic vibrations. That used x2c-TZVPPall on C and H, and the energies' basis on other atoms.", "energies": "Single points on those structures, each with a search for lower electronic states, in x2c-TZVPPall (quadruple zeta from K on) with added diffuse functions, and with no counterpoise correction. Open shells are unrestricted, and so is a singlet where that lowers it. Each species has the spin that is lowest in ωB97M-V, which is the main method. ωB97M(2) is a double hybrid. Its second-order term can fail badly for a partly filled d shell, above all in the first row.", "CCSD(T)": "On restricted Hartree–Fock orbitals, in x2c-TZVPPall, plus MP2's change on going to x2c-QZVPPall with added diffuse functions. Hf to Hg instead have cc-pwCVTZ-PP and cc-pwCVQZ-PP, with core potentials. The valence is correlated, with any shells just under it, and the rest is frozen. It isn't extrapolated to a complete basis.", "thermal_terms": "An ideal gas at 1 bar, of rigid rotors with PBE0-D3(BJ)'s unscaled harmonic vibrations. The entropy of modes under about 100 cm⁻¹ is damped by Grimme's formula. Only one conformer counts, so entropies and free energies of floppy molecules are rough. All the methods share these terms, and the spin–orbit shift.", "charges_and_bond_orders": "Intrinsic charges and spin populations come from the DFT code's own form of intrinsic atomic orbitals, and bond orders are Wiberg–Mayer indices in similar orbitals.", "spin_orbit_coupling": "Its shift is that of self-consistent two-component PBE0, in a triple-zeta basis with spin–orbit core potentials on heavy atoms. A light degenerate radical has its first-order lowering instead, and a free F, Cl or Br atom has its hydride's shift plus that lowering (an atom's from the DFT code's built-in PBE atom)."}, "check_against_measurements": "This reaction counts as unchecked, as the check had too few cases like it. On 30 measured transition metals' bond enthalpies (nearly all to F, Cl or methyl, and none of them to Zr or Hf), ωB97M-V is off by a mean of 18 kJ/mol (4.8%), and passes the marks that were set beforehand.", "check_of_the_search": "Of 139 random reactions that were searched again, with 2.5 times the effort and other random starts, 0 of 263 species and 2 of 32 saddles came out over 4 kJ/mol lower. The largest fall in a barrier was 41 kJ/mol (13%). The reaction enthalpies moved by a mean of 0.1 kJ/mol (0.04%). That leaves out 1 whose repeat hadn't ended.", "products_less_reactants": {"enthalpy_at_298_K_kJ_per_mol": {"ωB97M-V": 452.6, "PBE0-D3(BJ)": 444.1, "r²SCAN-D4": 446.5, "ωB97M(2)": 452.1, "CCSD(T)": 448.6}, "agreement": "The 5 values agree on its sign. They span 9 kJ/mol, or 2% of ωB97M-V's.", "its_parts_kJ_per_mol": {"ωB97M-V electronic energy": 461.3, "spin–orbit shift": -4.0, "PBE0-D3(BJ) zero-point energy": -7.0, "heating to 298 K": 2.3}, "PBE0-D3(BJ)_entropy_at_298_K_J_per_mol_K": 139, "ωB97M-V_Gibbs_energy_at_1_bar_kJ_per_mol": {"298 K": 411, "500 K": 383, "700 K": 356}, "D3(BJ)_dispersion's_part_of_PBE0's_value_kJ_per_mol": 14.6}, "the_broken_bond_in_PBE0-D3(BJ)": {"ligand": "Cl", "distances_Å": {"Hf–Cl": 2.399}, "bond_order": 0.89, "relaxed_force_constant_N_per_m": 179, "ligand's_intrinsic_charge_e": -0.4, "ligand's_Bader_charge_e": -0.68, "electronic_energy_to_part_the_unrelaxed_fragments_kJ_per_mol": 495, "their_relaxation_afterwards_kJ_per_mol": {"the rest": -43, "the ligand": 0}}, "ceilings_on_the_rate": {"method": "A rough ceiling, as no path was searched: the equilibrium constant, times the rate at which the two products would rejoin if every collision of hard spheres 5 Å across did so, and at most kT/h. A barrier to rejoining, a change of spin or the need to line up makes the real rate lower, perhaps by powers of ten. It's the forward rate alone, in the high-pressure limit, so a small molecule at a reactor's pressure can be far slower, and a surface far faster. The rates aren't checked against measurements, and an error of 10 kJ/mol changes one 8-fold at 300 °C. The methods share their entropies, whose error can be tenfold too, and isn't in the spread.", "200 °C": {"log10_of_the_rate_per_s": {"ωB97M-V": -32.9, "PBE0-D3(BJ)": -32.0, "r²SCAN-D4": -32.2, "ωB97M(2)": -32.8, "CCSD(T)": -32.5}, "spread_across_methods_in_powers_of_ten": 0.9, "in_ωB97M-V": {"set_by": "the products' parting", "ΔH_kJ_per_mol": 453, "log10_of_the_prefactor_of_exp(−ΔH/RT)_per_s": 17.1}}, "300 °C": {"log10_of_the_rate_per_s": {"ωB97M-V": -24.2, "PBE0-D3(BJ)": -23.5, "r²SCAN-D4": -23.7, "ωB97M(2)": -24.2, "CCSD(T)": -23.9}, "spread_across_methods_in_powers_of_ten": 0.8, "in_ωB97M-V": {"set_by": "the products' parting", "ΔH_kJ_per_mol": 453, "log10_of_the_prefactor_of_exp(−ΔH/RT)_per_s": 17.0}}, "400 °C": {"log10_of_the_rate_per_s": {"ωB97M-V": -18.1, "PBE0-D3(BJ)": -17.5, "r²SCAN-D4": -17.7, "ωB97M(2)": -18.1, "CCSD(T)": -17.8}, "spread_across_methods_in_powers_of_ten": 0.7, "in_ωB97M-V": {"set_by": "the products' parting", "ΔH_kJ_per_mol": 453, "log10_of_the_prefactor_of_exp(−ΔH/RT)_per_s": 17.0}}}, "species": [{"species": "HfCp2Cl2", "name": "dichlorobis(cyclopentadienyl)hafnium", "formula": "C10H10Cl2Hf", "spin": "singlet", "starts_relaxed": {"by the learned potential": 32, "by DFT, until clearly higher": 1}, "in_PBE0-D3(BJ)": {"bonds_to_the_centre": [{"ligand": "Cp", "count": 2, "binds": "by 5 of its 5 possible donor atoms", "distances_Å": {"Hf–C": [2.48, 2.489, 2.502, 2.516, 2.519]}, "sum_of_those_bonds'_orders": 1.29, "ligand's_intrinsic_charge_e": -0.21}, {"ligand": "Cl", "count": 2, "distances_Å": {"Hf–Cl": 2.398}, "bond_order": 0.89, "relaxed_force_constant_N_per_m": 180, "ligand's_intrinsic_charge_e": -0.4}], "angles_degrees": {"Cl–Hf–Cl": [99], "Cl–Hf–Cp": [105, 106, 107], "Cp–Hf–Cp": [129]}, "centre's_charge_e": {"intrinsic": 1.22, "Bader": 2.26}, "dipole_moment_D": 4.44, "highest_filled_level_eV": -6.93, "orbital_gap_eV": 5.45, "zero_point_energy_kJ_per_mol": 452.5, "entropy_at_298_K_J_per_mol_K": 475, "strongest_harmonic_infrared_bands_[cm⁻¹,km/mol]": [[326, 41], [336, 34], [834, 283], [841, 58], [1042, 28]], "atoms_Å": "Hf 0.000 0.000 0.000; C -2.321 0.291 -0.889; C -2.117 -1.090 -0.726; C -1.111 -1.494 -1.638; C -0.727 -0.360 -2.385; C -1.455 0.743 -1.913; H -2.993 0.908 -0.315; H -2.633 -1.728 -0.026; H -0.726 -2.494 -1.762; H 0.038 -0.335 -3.143; H -1.348 1.764 -2.242; C 1.549 -0.573 1.898; C 0.324 -0.222 2.487; C -0.644 -1.168 2.089; C 0.004 -2.135 1.281; C 1.353 -1.761 1.155; H 2.470 -0.016 1.963; H 0.140 0.653 3.088; H -1.684 -1.169 2.377; H -0.457 -3.001 0.835; H 2.103 -2.269 0.570; Cl 2.063 0.312 -1.183; Cl -0.362 2.255 0.732"}}, {"species": "HfCp2Cl", "name": "chlorobis(cyclopentadienyl)hafnium", "formula": "C10H10ClHf", "spin": "doublet", "⟨S²⟩_in_ωB97M-V": 0.752, "starts_relaxed": {"by the learned potential": 32, "by DFT, until clearly higher": 1}, "in_PBE0-D3(BJ)": {"bonds_to_the_centre": [{"ligand": "Cp", "count": 2, "binds": "by 5 of its 5 possible donor atoms", "distances_Å": {"Hf–C": [2.444, 2.45, 2.46, 2.483, 2.492]}, "sum_of_those_bonds'_orders": 1.38, "ligand's_intrinsic_charge_e": -0.29}, {"ligand": "Cl", "count": 1, "distances_Å": {"Hf–Cl": 2.39}, "bond_order": 0.9, "relaxed_force_constant_N_per_m": 187, "ligand's_intrinsic_charge_e": -0.42}], "angles_degrees": {"Cl–Hf–Cp": [112], "Cp–Hf–Cp": [137]}, "centre's_charge_e": {"intrinsic": 1.0, "Bader": 1.86}, "centre's_intrinsic_spin_population": 0.91, "dipole_moment_D": 3.02, "highest_filled_level_eV": -4.44, "orbital_gap_eV": 3.02, "zero_point_energy_kJ_per_mol": 445.6, "entropy_at_298_K_J_per_mol_K": 449, "strongest_harmonic_infrared_bands_[cm⁻¹,km/mol]": [[335, 33], [798, 117], [817, 27], [827, 92], [1037, 48]], "atoms_Å": "Hf 0.000 0.000 0.000; C 0.417 -0.005 -2.457; C 0.168 1.328 -2.092; C -1.163 1.420 -1.613; C -1.738 0.129 -1.721; C -0.754 -0.760 -2.215; H 1.360 -0.395 -2.807; H 0.889 2.130 -2.112; H -1.666 2.320 -1.299; H -2.755 -0.127 -1.474; H -0.886 -1.811 -2.419; C -1.616 0.188 1.845; C -1.912 -1.009 1.150; C -0.819 -1.898 1.303; C 0.130 -1.257 2.137; C -0.357 0.018 2.466; H -2.254 1.053 1.930; H -2.817 -1.215 0.603; H -0.754 -2.904 0.920; H 1.093 -1.653 2.420; H 0.168 0.762 3.045; Cl 2.297 0.553 0.359"}}, {"species": "Cl", "name": "chlorine atom", "formula": "Cl", "smiles": "[Cl]", "spin": "doublet", "⟨S²⟩_in_ωB97M-V": 0.752}], "run_times": ["search over shapes, conformers and spins, with the learned potential OrbMol-v2, 2 runs (22 to 23 atoms): 91 to 113 s each on 4 vCPUs (AMD EPYC, Intel Xeon).", "PBE0-D3(BJ) relaxations and vibrations, in the DFT code, 2 runs (22 to 23 atoms): 223 to 441 s each on 16 vCPUs (AMD EPYC).", "single points in four functionals, with PBE0's charges and bond orders, in the DFT code, 2 runs (22 to 23 atoms): 106 to 200 s each on 16 vCPUs (AMD EPYC).", "PBE0-D3(BJ) relaxations and vibrations, in the DFT code (1 atoms): 5 s on 4 vCPUs (Intel Xeon).", "single points in four functionals, with PBE0's charges and bond orders, in the DFT code (1 atoms): 7 s on 4 vCPUs (Intel Xeon).", "PBE0 single points without and with spin–orbit coupling, in the DFT code, 2 runs (22 to 23 atoms): 17 to 140 s each on 8 vCPUs (AMD EPYC).", "CCSD(T) in a triple-zeta basis, and MP2 in a quadruple-zeta one, in the DFT code, 2 runs (22 to 23 atoms): 49 to 126 s each on one H200.", "PBE0 single points without and with spin–orbit coupling, in the DFT code (2 atoms): 3 s on 4 vCPUs (AMD EPYC).", "CCSD(T) in a triple-zeta basis, and MP2 in a quadruple-zeta one, in the DFT code (1 atoms): 4 s on 4 vCPUs (AMD EPYC).", "PBE0-D3(BJ) single points of the two unrelaxed fragments, in the DFT code (22 atoms): 21 s on 8 vCPUs (AMD EPYC)."]}